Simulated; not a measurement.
{"property": "hyperfine couplings of a paramagnetic defect, as ESR and ENDOR would see them", "host": "wurtzite AlN", "formula": "AlN", "defect": "Zn on a site of Al next to Zn on a site of Al", "symbol": "Zn_Al–Zn_Al", "charge": 1, "spin_S": "3/2", "method": "Every coupling is calculated by DFT, and not measured, in the plane-wave PAW program VASP 6.6.1 (a patched build), with the tensors as in Szász, Hornos, Marsman and Gali (Phys. Rev. B 88, 075202). Each is under its method's name: the screened hybrid HSE06; DD-PBE0, an unscreened hybrid with a share of 1/ε∞ = 0.236 of exact exchange (with ε∞ from r²SCAN in our DFT code); the meta-GGA r²SCAN; or the GGA PBEsol. With less exact exchange a trapped carrier tends to spread further. The cell has 160 sites, on r²SCAN's lattice from our DFT code, with the Γ point alone, a cutoff of 400 eV and the PAW files Al_GW, N and Zn_GW. The starting structure and the spin came from an earlier search over sites, shapes and spins, in r²SCAN and HSE06 in our DFT code. HSE06 relaxed it at that spin, aiming at forces under 0.05 eV/Å. Each method was then made self-consistent at that one structure and spin, from HSE06's orbitals. To show the one k-point's error, which is probably smaller in the hybrids, PBEsol was also run on a 2×2×2 Monkhorst–Pack mesh. The contact term includes VASP's perturbative term for the core's polarisation at N, which VASP finds with a GGA's potential in every method. It leaves out the frozen core's polarisation at Al and Zn. No zero-field splitting is given, since this method can't give one for spins on heavier atoms or on separate anions. The calculation is scalar-relativistic, with no spin–orbit coupling, and so has no g shift and no orbital term. It has no vibrations either. Nuclear spins, moments and abundances are from EasySpin's table, after Stone (IAEA INDC(NDS)-0658 and 0650). For Zn the quadrupole moment is from Stone's later table (INDC(NDS)-0833).", "lab_check": "For nuclei other than transition-metal guests' own, the method passed its check against 73 measured couplings of 45 centres: HSE06's median error in a coupling's size was 7%, with 65 within 30%. DD-PBE0's was 7%, r²SCAN's 10% and PBEsol's 19%. HSE06's median error in 16 measured quadrupole couplings' sizes was 8%, and 58 of 71 centres had the point group of their source's model. Signs weren't checked, and many of the measured values were read from abstracts or from others' tables. Another 8 measured centres have no finished calculation.", "known_error": "In tests in HSE06 on a few centres, the largest coupling of the atom with the most spin changed by up to 7% in a cell twice as large (5 centres, in SiC, AlN, Si₃N₄ and HfO₂), by up to 3% with a higher cutoff and finer grids (9 centres), and by under 1% when relaxed further (10). In the first two of those tests, weaker couplings changed by up to 11% and 6%. All of those were at the Γ point. For five more centres in smaller cells of InGaZnO₄, In₂O₃ and ZnO, three of them at a mean-value point, the higher cutoff and finer grids changed none by over 4%. In narrower gaps the spin reaches further, and the errors are larger: for Se⁺ in Si, in PBEsol, 512 sites on a mesh changed the nearest Si's coupling by about 20%, and a weaker one by over a factor of two. Each PAW file was tested on a few small radicals or free ions, against all-electron X2C in PySCF in the same functional, with the coupling's operator by our own code. Each isotope below has VASP's error in a for the worst test with s-like spin, and for the worst with pure p or d spin, whose a comes from polarisation alone, where there was such a test. Those errors are percentages of the all-electron HSE06 value, and a positive one lies on the side away from zero. With p or d spin, much of r²SCAN's and PBEsol's difference from HSE06 in a is this error in the core's treatment, so b and the atoms' spins compare the functionals more fairly. The field gradients weren't tested in that way. Quadrupole couplings of B, Zn, Ga, Ge and In may be somewhat off. Searching 61 defects again, with three times the random moves, found a lower state at 7 of their 183 stable charges (4%).", "definitions": "Couplings are for H = S·A·I, with the state's whole spin S, and include the sign of the isotope's magnetic moment. The isotropic part a is the contact term. The axial part b is half of the dipolar principal value of largest size, so an axial tensor has a + 2b along its axis and a − b across it. At g = 2, 28.0 MHz splits a line by 1 mT. Vzz is the electric field gradient's principal value of largest size, and η is |Vxx − Vyy|/|Vzz|. In the methods other than HSE06, b and Vzz are from the principal values whose axes lie nearest to HSE06's. An atom's spin is the net spin, in electrons, of all the space that is nearer to it than to any other atom, so a vacancy's is shared among its neighbours. The parts by angular momentum are those within its PAW sphere, which misses much of a diffuse orbital and can take in some of a neighbour's. Places are in Å from the defect's middle. They and the axes are in the Cartesian frame of the primitive cell below. A small v is a vacancy.", "notes": ["Another state, with Sz = 1/2, was relaxed too, and in HSE06 lies 0.13 eV above this one. That one has opposed spins, and so is a mixture of spin states, whose own energies usually lie further apart.", "The quadrupole coupling of Al may be somewhat too small, through its PAW file."], "structure_in_HSE06": {"in_words": "One Zn lies on a 4-fold site of Al, with 4 N at 1.93 to 2.17 Å. One Zn lies on a 4-fold site of Al, with 4 N at 1.93 to 2.17 Å. Those two atoms are 3.14 Å apart.", "atoms_as_element_x_y_z_spin": ["Zn 1.57 0.00 0.00 0.09", "Zn -1.57 0.00 0.00 0.09", "N -1.55 1.86 -0.50 0.06", "N 1.55 1.86 -0.50 0.06", "N 3.18 -1.04 -0.49 0.25", "N -3.18 -1.03 -0.49 0.25", "N 0.00 -1.10 -0.52 0.54", "N 1.56 -0.07 2.17 0.59", "N -1.56 -0.07 2.17 0.59"]}, "spin_on_all_atoms_by_element": {"HSE06": {"Al": -0.01, "N": 2.83, "Zn": 0.17}, "DD-PBE0": {"Al": 0.0, "N": 2.82, "Zn": 0.18}, "r²SCAN": {"Al": 0.01, "N": 2.78, "Zn": 0.21}, "PBEsol": {"Al": 0.07, "N": 2.69, "Zn": 0.23}, "PBEsol on the mesh": {"Al": 0.08, "N": 2.68, "Zn": 0.24}}, "isotopes": {"⁶⁷Zn": {"I": "5/2", "γ/2π_MHz/T": 2.669, "Q_barn": 0.122, "natural_abundance_percent": 4.1, "tests_on_radicals": {"with s-like spin": {"all_electron_a_in_HSE06_MHz": 577, "VASP's_error_percent": {"HSE06": -2, "r²SCAN": -1, "PBEsol": 0}}, "VASP's_error_in_b_in_HSE06_percent": 3}}, "¹⁴N": {"I": "1", "γ/2π_MHz/T": 3.078, "Q_barn": 0.02044, "natural_abundance_percent": 99.632, "tests_on_radicals": {"with s-like spin": {"all_electron_a_in_HSE06_MHz": 127, "VASP's_error_percent": {"HSE06": 2, "r²SCAN": 13, "PBEsol": 5}}, "with pure p spin": {"all_electron_a_in_HSE06_MHz": 26.2, "VASP's_error_percent": {"HSE06": 6, "r²SCAN": 67, "PBEsol": 22}}, "VASP's_error_in_b_in_HSE06_percent": 3}}, "²⁷Al": {"I": "5/2", "γ/2π_MHz/T": 11.103, "Q_barn": 0.1466, "natural_abundance_percent": 100.0, "tests_on_radicals": {"with s-like spin": {"all_electron_a_in_HSE06_MHz": 640, "VASP's_error_percent": {"HSE06": -1, "r²SCAN": -5, "PBEsol": 0}}, "with pure p spin": {"all_electron_a_in_HSE06_MHz": -118, "VASP's_error_percent": {"HSE06": 4, "r²SCAN": 11, "PBEsol": -4}}, "VASP's_error_in_b_in_HSE06_percent": 0}}}, "about_the_shells": "No symmetry was imposed on the runs. The approximate point group has those of the crystal's operations that keep the nearby atoms within 0.07 Å (0.2 Å in a flexible network, if its bonds match), and the main spins and their couplings within 15%, in HSE06 or on a mesh if one was run. Spins and tensors are averaged over it, since the supercell and its k-point often have less symmetry than the defect. Where they split like nuclei by more than that, the group found is too low. A shell is the nuclei of one element that lie about as far from the defect's middle and whose principal values match within about 5% of the largest, by symmetry or by chance. Its values are their mean, and its place, neighbours and axis are those of one of them. Only the defect's own atoms, those with the most spin and the most strongly coupled are given, and none that lies nearly as close to the defect's image in the next cell. The values are for one frozen structure, whose spin can be gathered on fewer atoms than ESR finds. A real centre that hops or tunnels between like distortions shows their average, and one on another of the host's sites may differ.", "approximate_point_group": "Cs", "shells": [{"nucleus": "⁶⁷Zn", "count": 2, "role": "the defect's own", "place_Å": "1.57 0.00 0.00", "from_the_nearest_atom_with_the_most_spin_Å": 2.17, "neighbours": "4 N at 1.93 to 2.17 Å", "spin_on_each_atom": {"HSE06": 0.088, "DD-PBE0": 0.089, "r²SCAN": 0.106, "PBEsol": 0.118, "PBEsol on the mesh": 0.119}, "spin_in_its_sphere_in_HSE06": {"s": -0.024, "p": 0.04, "d": 0.085}, "isotropic_a_MHz": {"HSE06": -36.7, "DD-PBE0": -36.4, "r²SCAN": -29.6, "PBEsol": -13.8, "PBEsol on the mesh": -13.6}, "axial_b_MHz": {"HSE06": -1.99, "DD-PBE0": -2.0, "r²SCAN": -1.79, "PBEsol": -1.61, "PBEsol on the mesh": -1.63}, "principal_values_in_HSE06_MHz": [-40.7, -35.9, -33.6], "axis_of_b_in_HSE06": "-0.15 0.96 -0.22", "quadrupole_coupling_eQVzz/h_MHz": {"HSE06": 32.0, "DD-PBE0": 32.1, "r²SCAN": 30.0, "PBEsol": 27.0, "PBEsol on the mesh": 26.9}, "η_in_HSE06": 0.89}, {"nucleus": "¹⁴N", "count": 2, "role": "the one with the most spin in HSE06", "place_Å": "1.56 -0.07 2.17", "neighbours": "3 Al at 1.89 to 1.91 Å and 1 Zn at 2.17 Å", "spin_on_each_atom": {"HSE06": 0.586, "DD-PBE0": 0.583, "r²SCAN": 0.509, "PBEsol": 0.413, "PBEsol on the mesh": 0.417}, "spin_in_its_sphere_in_HSE06": {"s": 0.013, "p": 0.392}, "isotropic_a_MHz": {"HSE06": 5.26, "DD-PBE0": 5.02, "r²SCAN": 10.0, "PBEsol": 3.36, "PBEsol on the mesh": 3.43}, "core's_part_of_a_in_HSE06_MHz": -9.46, "axial_b_MHz": {"HSE06": 9.35, "DD-PBE0": 9.32, "r²SCAN": 8.25, "PBEsol": 6.28, "PBEsol on the mesh": 6.35}, "principal_values_in_HSE06_MHz": [24.0, -4.28, -3.89], "axis_of_b_in_HSE06": "-0.01 0.04 1.00", "quadrupole_coupling_eQVzz/h_MHz": {"HSE06": 5.21, "DD-PBE0": 5.2, "r²SCAN": 4.57, "PBEsol": 3.71, "PBEsol on the mesh": 3.73}, "η_in_HSE06": 0.02}, {"nucleus": "¹⁴N", "count": 1, "place_Å": "0.00 -1.10 -0.52", "from_the_nearest_atom_with_the_most_spin_Å": 3.27, "neighbours": "2 Al at 1.86 to 1.92 Å and 2 Zn at 1.99 Å", "spin_on_each_atom": {"HSE06": 0.542, "DD-PBE0": 0.538, "r²SCAN": 0.487, "PBEsol": 0.432, "PBEsol on the mesh": 0.443}, "spin_in_its_sphere_in_HSE06": {"s": 0.013, "p": 0.377}, "isotropic_a_MHz": {"HSE06": 4.94, "DD-PBE0": 4.7, "r²SCAN": 9.29, "PBEsol": 3.3, "PBEsol on the mesh": 3.51}, "core's_part_of_a_in_HSE06_MHz": -9.21, "axial_b_MHz": {"HSE06": 7.27, "DD-PBE0": 7.21, "r²SCAN": 6.13, "PBEsol": 4.79, "PBEsol on the mesh": 4.65}, "principal_values_in_HSE06_MHz": [19.5, -4.3, -0.35], "axis_of_b_in_HSE06": "1.00 0.00 0.00", "quadrupole_coupling_eQVzz/h_MHz": {"HSE06": 4.23, "DD-PBE0": 4.21, "r²SCAN": 3.57, "PBEsol": 2.95, "PBEsol on the mesh": 2.9}, "η_in_HSE06": 0.33}, {"nucleus": "²⁷Al", "count": 1, "place_Å": "0.00 -1.04 2.61", "from_the_nearest_atom_with_the_most_spin_Å": 1.89, "neighbours": "4 N at 1.86 to 1.89 Å", "spin_on_each_atom": {"HSE06": -0.004, "DD-PBE0": -0.004, "r²SCAN": -0.004, "PBEsol": 0.002, "PBEsol on the mesh": 0.001}, "spin_in_its_sphere_in_HSE06": {"s": -0.005, "p": -0.007, "d": 0.007}, "isotropic_a_MHz": {"HSE06": -16.0, "DD-PBE0": -15.8, "r²SCAN": -13.9, "PBEsol": -10.1, "PBEsol on the mesh": -10.4}, "axial_b_MHz": {"HSE06": 0.51, "DD-PBE0": 0.51, "r²SCAN": 0.39, "PBEsol": 0.41, "PBEsol on the mesh": 0.36}, "principal_values_in_HSE06_MHz": [-16.8, -16.2, -15.0], "axis_of_b_in_HSE06": "1.00 0.00 0.00", "quadrupole_coupling_eQVzz/h_MHz": {"HSE06": -4.88, "DD-PBE0": -4.88, "r²SCAN": -4.38, "PBEsol": -4.06, "PBEsol on the mesh": -4.13}, "η_in_HSE06": 0.3}, {"nucleus": "¹⁴N", "count": 2, "place_Å": "-3.18 -1.03 -0.49", "from_the_nearest_atom_with_the_most_spin_Å": 3.26, "neighbours": "3 Al at 1.87 to 1.91 Å and 1 Zn at 1.98 Å", "spin_on_each_atom": {"HSE06": 0.247, "DD-PBE0": 0.246, "r²SCAN": 0.238, "PBEsol": 0.225, "PBEsol on the mesh": 0.215}, "spin_in_its_sphere_in_HSE06": {"s": 0.007, "p": 0.176}, "isotropic_a_MHz": {"HSE06": 3.03, "DD-PBE0": 2.95, "r²SCAN": 4.86, "PBEsol": 2.03, "PBEsol on the mesh": 2.19}, "core's_part_of_a_in_HSE06_MHz": -4.31, "axial_b_MHz": {"HSE06": 3.73, "DD-PBE0": 3.72, "r²SCAN": 3.45, "PBEsol": 2.96, "PBEsol on the mesh": 2.79}, "principal_values_in_HSE06_MHz": [10.5, -1.33, -0.08], "axis_of_b_in_HSE06": "0.90 0.23 0.38", "quadrupole_coupling_eQVzz/h_MHz": {"HSE06": 2.38, "DD-PBE0": 2.39, "r²SCAN": 2.21, "PBEsol": 1.98, "PBEsol on the mesh": 1.93}, "η_in_HSE06": 0.19}, {"nucleus": "²⁷Al", "count": 2, "place_Å": "1.56 1.79 2.60", "from_the_nearest_atom_with_the_most_spin_Å": 1.91, "neighbours": "4 N at 1.87 to 1.91 Å", "spin_on_each_atom": {"HSE06": -0.003, "DD-PBE0": -0.003, "r²SCAN": -0.003, "PBEsol": 0.0, "PBEsol on the mesh": 0.001}, "spin_in_its_sphere_in_HSE06": {"s": -0.003, "p": -0.003, "d": 0.003}, "isotropic_a_MHz": {"HSE06": -8.21, "DD-PBE0": -8.13, "r²SCAN": -7.4, "PBEsol": -5.55, "PBEsol on the mesh": -5.46}, "axial_b_MHz": {"HSE06": 0.42, "DD-PBE0": 0.42, "r²SCAN": 0.32, "PBEsol": 0.27, "PBEsol on the mesh": 0.29}, "principal_values_in_HSE06_MHz": [-8.83, -8.43, -7.36], "axis_of_b_in_HSE06": "0.10 0.94 0.32", "quadrupole_coupling_eQVzz/h_MHz": {"HSE06": 5.42, "DD-PBE0": 5.41, "r²SCAN": 4.85, "PBEsol": 4.54, "PBEsol on the mesh": 4.56}, "η_in_HSE06": 0.49}, {"nucleus": "²⁷Al", "count": 2, "place_Å": "3.16 -1.01 2.60", "from_the_nearest_atom_with_the_most_spin_Å": 1.91, "neighbours": "4 N at 1.87 to 1.91 Å", "spin_on_each_atom": {"HSE06": -0.003, "DD-PBE0": -0.003, "r²SCAN": -0.003, "PBEsol": 0.001, "PBEsol on the mesh": 0.001}, "spin_in_its_sphere_in_HSE06": {"s": -0.003, "p": -0.004, "d": 0.003}, "isotropic_a_MHz": {"HSE06": -7.63, "DD-PBE0": -7.56, "r²SCAN": -6.96, "PBEsol": -5.23, "PBEsol on the mesh": -5.3}, "axial_b_MHz": {"HSE06": 0.35, "DD-PBE0": 0.35, "r²SCAN": 0.3, "PBEsol": 0.33, "PBEsol on the mesh": 0.33}, "principal_values_in_HSE06_MHz": [-8.01, -7.96, -6.93], "axis_of_b_in_HSE06": "0.87 -0.41 0.27", "quadrupole_coupling_eQVzz/h_MHz": {"HSE06": 4.85, "DD-PBE0": 4.84, "r²SCAN": 4.33, "PBEsol": 4.06, "PBEsol on the mesh": 4.1}, "η_in_HSE06": 0.46}, {"nucleus": "²⁷Al", "count": 2, "caution": "Some of these results are doubtful; see the notes after them.", "place_Å": "4.67 -0.06 0.11", "from_the_nearest_atom_with_the_most_spin_Å": 3.73, "neighbours": "4 N at 1.88 to 1.89 Å", "spin_on_each_atom": {"HSE06": 0.001, "DD-PBE0": 0.001, "r²SCAN": 0.002, "PBEsol": 0.004, "PBEsol on the mesh": 0.005}, "spin_in_its_sphere_in_HSE06": {"s": -0.002, "p": 0.001, "d": 0.004}, "isotropic_a_MHz": {"HSE06": -6.55, "DD-PBE0": -6.5, "r²SCAN": -5.54, "PBEsol": -4.51, "PBEsol on the mesh": -1.9}, "axial_b_MHz": {"HSE06": 0.64, "DD-PBE0": 0.65, "r²SCAN": 0.59, "PBEsol": 0.59, "PBEsol on the mesh": 0.41}, "principal_values_in_HSE06_MHz": [-7.25, -7.14, -5.26], "axis_of_b_in_HSE06": "0.97 0.23 0.11", "quadrupole_coupling_eQVzz/h_MHz": {"HSE06": -2.28, "DD-PBE0": -2.28, "r²SCAN": -2.15, "PBEsol": -2.11, "PBEsol on the mesh": -1.98}, "η_in_HSE06": 0.24, "notes_on_the_results": {"caution": ["Between the one k-point and the mesh, PBEsol differs by over a third in this shell's largest hyperfine coupling, so every method is rough there."]}}], "agreement_between_methods": {"about": "Each is against HSE06. The overlap is 1 − Σ|s − s′|/Σ(|s| + |s′|) over all atoms, and is 1 where their spins are the same. The counts and the mean are over the shells above that have a principal value of 5 MHz or more in HSE06, and the mean is of the changes' sizes, in the principal value whose axis lies nearest to that of HSE06's largest. DD-PBE0 has nearly HSE06's share of exact exchange in this host, so their agreement is little test.", "DD-PBE0": {"overlap_of_the_atoms'_spins": 1.0, "shells_with_the_same_sign_of_a": "8 of 8", "same_strongest_shell": true, "mean_change_in_the_largest_principal_value_percent": 1}, "r²SCAN": {"overlap_of_the_atoms'_spins": 0.93, "shells_with_the_same_sign_of_a": "8 of 8", "same_strongest_shell": true, "mean_change_in_the_largest_principal_value_percent": 13}, "PBEsol": {"overlap_of_the_atoms'_spins": 0.83, "shells_with_the_same_sign_of_a": "8 of 8", "same_strongest_shell": true, "mean_change_in_the_largest_principal_value_percent": 36}}, "host_crystal": {"space_group": "P6_3mc", "primitive_cell_Å": ["3.1071 0.0000 0.0000", "-1.5536 2.6908 0.0000", "0.0000 0.0000 4.9789"], "supercell_matrix": [[-4, 0, 0], [1, -2, 2], [2, 5, 0]], "nearest_image_Å": 12.4}, "run_times": ["a rough start in PBEsol or PBEsol+U, an HSE06 relaxation, and the couplings in HSE06 and then in the three other methods, and in PBEsol on a mesh, in VASP (160 atoms): 3,344 s on 16 vCPUs (Intel Xeon).", "a rough start in PBEsol or PBEsol+U and an HSE06 relaxation of the other state, in VASP (160 atoms): 1,121 s on 16 vCPUs (Intel Xeon)."]}